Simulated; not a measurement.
{"formula": "Ca3Rh6Ge5", "space_group": "Pmmn", "property": "orbital make-up of the electronic states", "method": {"name": "r²SCAN, with Löwdin's projections of the states", "program": "our DFT code", "known_error": "In our tests on 61 crystals, our DFT code and VASP agreed within 0.05 eV on a centre and 1 point on a share nine times in ten, but another choice of orbitals often changes a share by 10 to 60% of itself, and typically moves a centre by 0.1 eV, or by 0.3 for an early metal's d and 0.7 for a metal's p."}, "notes": ["Our DFT code projects the states on free atoms' orbitals, made orthogonal by Löwdin's method, and our own script averages over energy, so counts and shares are approximate.", "A shell's centre is the mean energy of the middle 80% of its filled states, over all its element's atoms, and its marks are the means around their 10% and 90% points. Its count includes its share of the bonds, so a formally empty shell has one too.", "Energies are from the Fermi level, and states are counted down to −12 eV, or −17 for Ge 4s and Ge 4p. A shell may have gaps between its marks, so its centre is a mean and needn't be a level. Weight in a distant band can pull a mark far out, and the centre too.", "Densities of states are of both spins, and are converged to about 5%, except beside narrow peaks and in dips. Those at the Fermi level are averaged over about 0.1 eV, so beside a steep edge they take in its tail.", "The rest of the states lies in shells that aren't named, such as most elements' outer s, or in no orbital, as between the atoms. Most metals' empty p shells aren't projected on, so their neighbours' counts and shares take in part of that weight.", "The empty d shell of Ca is projected on for the shares, and not for the counts.", "The d shell of Ca is wide enough to take in part of the neighbours' states, so its weight at the Fermi level can be too high."], "structure": {"origin_choice": 2, "cell": {"a": 4.021, "b": 12.747, "c": 9.801}, "sites": [["Ca", "2a", 0.25, 0.25, 0.2439], ["Ca", "4e", 0.25, 0.5946, 0.2484], ["Rh", "2b", 0.25, 0.75, 0.0066], ["Rh", "2b", 0.25, 0.75, 0.5241], ["Rh", "4e", 0.25, 0.0809, 0.4919], ["Rh", "4e", 0.25, 0.5509, 0.9015], ["Ge", "2a", 0.25, 0.25, 0.6076], ["Ge", "4e", 0.25, 0.1266, 0.9896], ["Ge", "4e", 0.25, 0.5759, 0.6503]], "relaxed_in": "r²SCAN", "starting_structure": "a calculated one from the Alexandria database"}, "values": {"filled_shells": {"Rh 4d": {"electrons_per_atom": 8.5, "centre_eV": -2.71, "lower_mark_eV": -4.7, "upper_mark_eV": -1.1}, "Ge 4s": {"electrons_per_atom": 1.5, "centre_eV": -9.14, "lower_mark_eV": -10.1, "upper_mark_eV": -4.3}, "Ge 4p": {"electrons_per_atom": 2.9, "centre_eV": -3.43, "lower_mark_eV": -5.1, "upper_mark_eV": -0.8}}, "states_at_the_fermi_level_per_eV_per_atom": 0.33, "mean_states_per_eV_per_atom_in_ranges_from_the_fermi_level": {"−1.5 to 0 eV": 0.63, "−0.3 to 0 eV": 0.33, "0 to 0.3 eV": 0.35, "0 to 1.5 eV": 0.47}, "shares_at_the_fermi_level_percent": {"Rh 4d": 41, "Ge 4p": 34, "Ca 3d": 15, "Ge 4s": 3, "the rest": 7}, "states_at_the_fermi_level_per_eV_per_atom_of_its_element": {"Ca 3d": 0.23, "Rh 4d": 0.32, "Ge 4s": 0.028, "Ge 4p": 0.32}}, "ground_state": {"method": "r²SCAN", "program": "our DFT code", "energy_above_hull_meV_per_atom": 33, "magnetic_order": "none"}, "notes_on_the_results": {"notes": ["Within 1.5 eV of the Fermi level the density of states, per eV and atom and averaged over about 0.1 eV, is highest (1.30) at the lower end of that range. Within 1.5 eV of the Fermi level it is lowest (0.31) at −0.10 eV."]}, "run_times": {"this_property": ["Our DFT code, r²SCAN single point with density of states, 2 runs (28 atoms, 108 k-points, 672-point k-mesh for the density of states): 80 s to 3.0 min each on 16 vCPUs.", "Of these, the runs added for the analysis of the shells (methods run: r²SCAN) used 21 vCPU-minutes.", "Of these, the runs added for the analysis of the Fermi level (methods run: r²SCAN) used 49 vCPU-minutes.", "A calculation may also rest on runs that weren't added for it."]}}